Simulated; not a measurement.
{"material": "amorphous Si₉₅Al₅ oxynitride with 37% N", "family": "silicate, aluminate and oxynitride glasses", "design": {"Al": 5, "Mg": 0, "Sr": 0, "La": 0, "Y": 0, "Sc": 0, "Ta": 0, "Ti": 0, "nitrogen": 37}, "nominal_atomic_percent": {"Si": 35.62, "Al": 1.88, "O": 39.38, "N": 23.12}, "method": "A learned potential (a NEP fitted to r²SCAN) cooled 16 melts of about 400 atoms from 4261 K at 7 K/ps in LAMMPS. Anions were kept from pairing in the melts, and any percentage of N in the name is of the anions. The densities and neighbours are the potential's, at 300 K, over the 16 that stayed amorphous. The mean coordination counts the anions around a cation, which lie within 2.4 Å of Al and 2.1 Å of Si, or 0.1 Å more for nitrogen. The neighbours are counted in the same way. The rest are means over small cells, which the potential quenched faster. r²SCAN in the DFT code relaxed the atoms without spin, in a cell whose volume the potential had set, and HSE06 was run on the result. A gap lies between a cell's highest filled and lowest empty levels at Γ, so tail and defect states count. The formation energy is from the elements' crystals and O₂ and N₂ molecules, with no correction. The quench is many orders of magnitude faster than any real melt's, and the glass has no hydrogen or pores, so a deposited film may be denser or lighter. This composition may crystallise, unmix or lose nitrogen when it is really melted.", "check_against_measurements": {"summary": "This method's density was compared with 56 measurements on bulk silicate, aluminate and oxynitride glasses, of which 23 were new after the potential's last refit. It was 4% low on average and 11% low at worst, in the only glass with Ta, and a change between two glasses was off by 3.7% (root mean square). Only one glass had Ti, and every one with nitrogen also had Mg, Sr, Sc, Y or La. The number density is the same quantity over the known mean mass, so it has the same errors. No deposited film was compared, and nor was any gap, formation energy or coordination number.", "properties": {"density": {"bar": "met", "least_change_taken_as_resolved": "8%"}, "number density": {"bar": "met", "least_change_taken_as_resolved": "8%"}}}, "density_g_per_cm3": {"mean": 2.639, "standard_error": 0.007}, "atoms_per_nm3": {"mean": 79.263, "standard_error": 0.223}, "mean_coordination": {"mean": 4.002, "standard_error": 0.004}, "formation_energy_ev_per_atom": {"mean": -2.112, "standard_error": 0.027}, "r2scan_gap_ev": {"mean": 3.784, "standard_error": 0.235}, "hse06_gap_ev": {"mean": 4.747, "standard_error": 0.245}, "each_glass_density_g_per_cm3": [2.62, 2.667, 2.652, 2.652, 2.691, 2.598, 2.68, 2.611, 2.683, 2.632, 2.644, 2.633, 2.634, 2.61, 2.616, 2.6], "neighbours": {"Al": {"O": {"number": 2.217, "distance_angstrom": 1.817}, "N": {"number": 1.858, "distance_angstrom": 1.888}}, "Si": {"O": {"number": 2.154, "distance_angstrom": 1.638}, "N": {"number": 1.844, "distance_angstrom": 1.739}}}, "small_cells": {"asked": 6, "relaxed": 6, "with_hse06": 6, "whose_relaxation_ended_early": 0, "with_crystalline_order": 0}, "run_times": ["a learned potential's quench at 7 K/ps in LAMMPS, 4 melts to a run, 4 runs (400 atoms): 4,828 to 4,885 s each on 4 vCPUs (AMD EPYC).", "a learned potential's quench of 6 small cells in LAMMPS (80 atoms): 255 s on 4 vCPUs (AMD EPYC).", "r²SCAN relaxation, 6 runs (80 atoms): 14 to 22 s each on 16 vCPUs (AMD EPYC, Intel Xeon).", "r²SCAN single point, 6 runs (80 atoms): 5 to 14 s each on 16 vCPUs (AMD EPYC, Intel Xeon).", "HSE06 single point, 6 runs (80 atoms): 10 to 15 s each on 16 vCPUs (AMD EPYC)."]}